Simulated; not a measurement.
{"formula": "Sr3NiInO6", "space_group": "C2/c", "property": "surface energy and band edges", "of": {"face": "(1 1 0)", "termination": "half a plane of Ni, with O at 0.29 Å beneath it as cut"}, "method": {"name": "r²SCAN+U (U = 2.4 eV on Ni) on a slab", "program": "dft"}, "notes": ["The cut leaves half of one plane on each side, and a face that ends in a whole plane can have very different values.", "The cut breaks 17.7 Sr–O (2.54 to 2.66 Å), 6.6 Ni–O (1.92 to 2.14 Å) and 4.4 In–O (2.15 Å) bonds per nm², for the two new faces together.", "In the slab, the orbitals that have a U started from the crystal's own filling. The free atoms were slightly shaken. The outer ions' other fillings weren't searched, and one may lie lower.", "The slab is bare and stoichiometric. A learned potential (PET-OMat) chose its cut and starting positions, from which r²SCAN+U relaxed it.", "The remaining notes are on the crystal's structure and ground state.", "In our tests on oxides, the gap in r²SCAN with a U missed measured ones by 0.5 eV on average, and was about as often too wide as too narrow.", "r²SCAN+U can choose the wrong magnetic order, or give one to a crystal that really has none.", "With a U, an order of the d orbitals can distort a crystal far more than it really does."], "caution": "Some of these results are doubtful; see the notes after them.", "structure": {"cell": {"a": 9.063, "b": 9.616, "c": 6.85, "beta": 92.45}, "sites": [["Sr", "4e", 0, 0.1192, 0.25], ["Sr", "8f", 0.1864, 0.4333, 0.3794], ["Ni", "4c", 0.25, 0.25, 0], ["In", "4e", 0, 0.7446, 0.25], ["O", "8f", 0.0696, 0.3469, 0.0452], ["O", "8f", 0.1258, 0.0929, 0.9135], ["O", "8f", 0.2221, 0.3214, 0.7048]], "relaxed_in": "r²SCAN+U (U = 2.4 eV on Ni)", "starting_structure": "a calculated one from the Materials Project", "slab": {"atoms": 176, "thickness_A": 13.2, "surface_cell": {"a": 6.85, "b": 26.43, "gamma": 91.7}}}, "values": {"surface_energy_J_per_m2": null, "ionisation_energy_eV": null, "electron_affinity_eV": null}, "ground_state": {"method": "r²SCAN+U", "program": "dft", "energy_above_hull_meV_per_atom": 0, "magnetic_order": "ferromagnetic", "kind_of_order_is_decided_in_this_method": false}, "notes_on_the_results": {"notes": ["The slab, or the cell that it's set against, may not have kept the crystal's state of spins and orbitals. So its figures are unreliable, and none is given as a value.", "The remaining notes are on the crystal's structure and ground state.", "The crystal's relaxation began in space group R-3c with 22 atoms in the primitive cell, and didn't keep that symmetry.", "The magnetic order is undecided, since the lowest states are too close to rank with confidence.", "The gap depends on the order: in r²SCAN+U and on the same k-points, another state, with opposed spins and no net moment, has a gap that is 0.09 eV wider."], "on_the_method": {"known_error": "None applies, since it gives no value."}}, "run_times": {"this_property": ["The learned potential PET-OMat, first guess at the structure, which DFT may not use (88 atoms): 11 s on 4 vCPUs (AMD EPYC).", "The learned potential PET-OMat, screening and relaxations of candidate slabs, 6 runs: from 8 s (at most 96 atoms) to 8.4 min (at most 200 atoms, 5 faces) on 16 vCPUs, summing to 16 min.", "r²SCAN+U relaxation in a fixed cell, 5 runs (spin-polarised): from 8.2 min (88 atoms, 12 k-points, cell with vacuum, 6 steps) to 22 min (176 atoms, 4 k-points, cell with vacuum, 10 steps) on 16 vCPUs, summing to 60 min.", "r²SCAN+U relaxation in a fixed cell, 3 runs (spin-polarised, cell with vacuum, 6 steps): from 11 min (176 atoms, 12 k-points) to 20 min (264 atoms, 6 k-points) on 32 vCPUs (AMD EPYC), summing to 45 min.", "r²SCAN+U single point, 10 runs (spin-polarised): from 1.8 min (88 atoms, 6 k-points, cell with vacuum) to 20 min (176 atoms, 20 k-points, cell with vacuum) on 16 vCPUs (AMD EPYC), summing to 83 min.", "r²SCAN+U single point, 7 runs (264 atoms, spin-polarised, cell with vacuum): from 19 min (8 k-points) to 98 min (24 k-points) on 32 vCPUs, summing to 6.3 h.", "r²SCAN+U single point with band energies, 2 runs (spin-polarised): 15 s (22 atoms, 75 k-points, bands at 1 k-point) and 30 min (176 atoms, 20 k-points, bands at 17 k-points, cell with vacuum) on 16 vCPUs (AMD EPYC).", "r²SCAN+U single point with band energies (22 atoms, 30 k-points, bands at 1 k-point, spin-polarised): 28 s on 4 vCPUs (AMD EPYC).", "r²SCAN+U single point with band energies (264 atoms, 8 k-points, bands at 10 k-points, spin-polarised, cell with vacuum): 25 min on 32 vCPUs (AMD EPYC).", "HSE06 single point with band energies (22 atoms, 30 k-points, bands at 2 k-points, spin-polarised): 64 s on 16 vCPUs (AMD EPYC).", "HSE06 single point, unfinished (88 atoms, 6 k-points, spin-polarised, cell with vacuum): 20 h on 32 vCPUs (AMD EPYC).", "Together these used 930 vCPU-hours.", "These runs were for 6 cuts of its faces together."]}}